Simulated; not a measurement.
{"formula": "NbMnFeSn", "space_group": "F-43m", "property": "optical response and colour of a metal", "method": {"name": "r²SCAN", "program": "dft", "known_error": "In our tests on 21 metals, its reflectance near 633 nm missed the measured one by 4 percentage points in the median, but by 19 to 28 in copper, TiN and AuAl₂, and in an earlier test by 38 in VN."}, "notes": ["The spectrum is that of independent particles, without local fields or spin–orbit coupling. The free electrons' damping isn't calculated, but taken as 0.1 eV. The transitions between bands are smeared by 0.1 eV, and their lifetimes, which would smooth peaks and dips, are left out.", "A reflectance is a flat surface's at normal incidence, and the colour is that of its mirror reflection in daylight. They and ε are means over polarisations. The film is free-standing and has that mean ε, and the sunlight is AM1.5G. The sphere is far smaller than the wavelength, and a value for a range is a mean over photon energy. The dip is the lowest clear local minimum from 390 to 750 nm, and its place is only rough.", "These are the figures of the magnetic order that is given, and can change much with that order. The plasma energy and colour can be far off if the moments are false. Its magnetic order, with its orbitals, has less symmetry than the structure, and so adds to any difference between polarisations. Domains, or warmth, would average that part out.", "The lowest plasmon is taken as the first energy at which ε₁ rises through zero with an ε₂ under 2, or under 5 if that zero is sharp. The strongest peak of energy loss can lie far higher. Over 8 eV ε₁ often grazes zero, so the plasmon can be many eV wide, and another zero could have counted. Its energy hasn't been tested against measurement.", "The remaining notes are on the crystal's structure and ground state.", "r²SCAN puts the magnetic metals Cr, Fe and Co too low in energy beside many of their compounds, so one that has been made can seem unstable, most of all where that element is among its competing phases.", "r²SCAN can give a metal moments that are too large, or that the real one lacks, and can choose the wrong order."], "caution": "The crystal's structure or ground state is in some doubt; see the notes after the results.", "values": {"unscreened_plasma_energy_of_free_electrons_eV": 2.53, "polarisation_of_plasmon_and_onset": "in the direction in which the crystal conducts best", "lowest_plasmon_eV": 18.0, "interband_onset_eV": null, "reflectance_percent": {"450 nm": 51, "550 nm": 47, "633 nm": 53, "650 nm": 53}, "permittivity_at_633_nm": {"ε1": 1.8, "ε2": 19}, "dip_in_reflectance": {"wavelength_nm": 520, "reflectance_percent": 46}, "interband_ε2": {"0.5 eV": 60, "0.75 eV": 42, "1 eV": 39, "1.25 eV": 33, "1.5 eV": 32, "2 eV": 18, "3 eV": 21, "5 eV": 11}, "colour_CIELAB": {"L*": 75, "a*": 5, "b*": -2, "C*": 6}, "sunlight_absorbed_by_an_opaque_piece_percent": 44, "daylight_through_a_10_nm_film_percent": 26, "width_of_hyperbolic_range_eV": null, "absorption_of_a_small_sphere_in_water_um2_per_um3": {"400 to 700 nm": 12, "700 to 1350 nm": 4.2}, "mean_interband_ε2_from_800_to_2500_nm": 39}, "structure": {"cell": {"a": 6.283}, "sites": [["Nb", "4a", 0, 0, 0], ["Mn", "4c", 0.25, 0.25, 0.25], ["Fe", "4d", 0.75, 0.75, 0.75], ["Sn", "4b", 0.5, 0.5, 0.5]], "relaxed_in": "r²SCAN", "starting_structure": "a calculated one from the Alexandria database"}, "ground_state": {"method": "r²SCAN", "program": "dft", "energy_above_hull_meV_per_atom": 110, "magnetic_order": "antiferromagnetic"}, "notes_on_the_results": {"notes": ["The free electrons' plasma energy is 2.53 eV (2.9 at 23° from b, 2.9 at 23° from a and 1.5 along c). The plasmon is given for light polarised in the direction in which the crystal conducts best. That polarisation's ε₁ first rises through zero at 0.63 eV, but with an ε₂ of 53 that is too damped to count as a plasmon. The lowest zero that is sharp, or has little loss, is the plasmon at 18.00 eV.", "Up to 8 eV, the mean ε₂ of the transitions between bands has a local peak of 22 at 2.9 eV. For light polarised in the direction in which the crystal conducts best, the ε₂ of the transitions between bands is already over 1 at 0.3 eV, the lowest energy that is looked at, so no onset is given. A clear window, in which it stays under 1 just above the plasmon, is looked for only where the plasmon lies under 5 eV.", "At 633 nm, by axis, ε is −2.4 + 19i along a, −2.4 + 19i along b and 10 + 18i along c. Depending on the polarisation, the reflectance runs from 47 to 56%, a contrast of 9 points.", "The absorption of a small sphere of it in water has no strong, clear peak between 0.5 and 5 eV, but rises to 43 μm² per μm³ by 5 eV. The sphere's plasmon needs ε₁ near −3.5 and a small ε₂.", "From 1.50 eV to 2.16 eV, ε₁ is negative for one polarisation and positive for another, and that is the widest of several such stretches. But to count as hyperbolic it has to be larger in size than ε₂ in both, and no such range is 0.05 eV wide. Within that stretch it comes nearest at 1.72 eV, where ε is −4.5 + 26i along a and 6.8 + 21i along c.", "The order of its spins splits polarisations that the structure makes alike, so its contrast between polarisations and any hyperbolic range may owe something to that order, and aren't given as values.", "The remaining notes are on the crystal's structure and ground state.", "In its magnetic order, a distortion strains the crystal by up to 0.8%, which is averaged out in the structure that is given."]}, "run_times": {"this_property": ["r²SCAN single point with independent-particle optics (8 atoms, 1,728 k-points, 128 bands, k·p interpolation between the k-points, spin-polarised): 2.6 min on 16 vCPUs (AMD EPYC)."]}}